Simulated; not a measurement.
{"material": "amorphous SiO₂/largely crystalline HfO₂ with an oxide layer of 50% Al and 50% Ba", "family": "dipole layers between amorphous silica and largely crystalline hafnia", "design": {"dopant": "Ba", "codopant": "Al", "share": 50}, "added_cations_1e14_per_cm2": {"Al": 3.63, "Ba": 3.63}, "method": "Learned potentials made this structure. NEP89 quenched the two films, and PET-MAD relaxed them, and then, with every mass set to 25 u, melted the middle of the stack at 5000 K, held it at 3200 K for 4.5 ps, cooled it to 1400 K in 9 ps and then to 100 K, and relaxed it. r²SCAN at 500 eV (PAW, Γ point, dipole correction) then relaxed it for up to 12 steps, towards 0.12 eV/Å. Atoms tagged 0 stayed where the potentials put them, and those tagged 2 moved as one body. The undoped stacks' and crystalline oxides' values were calculated beforehand in the DFT code, with the same PAW files. A threshold shift is the vacuum step of a blank, which is the same stack with a layer of HfO₂, less this stack's.", "check_against_measurements": "This method missed its check: for six elements, differences between mean shifts were 0.32 V off, where 0.25 was allowed and predicting no change gives 0.44. That supports a large change's direction, and not its size. The other quantities are unchecked. Measured with Al alone, in other stacks: +40 mV for each 10¹⁴/cm² (Suarez-Segovia et al., IEEE Electron Device Letters), and +0.12 V for 0.56 nm of its oxide (Zheng et al., IEEE Transactions on Electron Devices, 2022). No measured shift was compared for Ba.", "limits": "There is no silicon channel, gate metal or fixed charge, and the layer was put at the interface by hand. The potentials have no explicit long-range electrostatics. PET-MAD's energies favour large dipoles more than r²SCAN's do, so it probably exaggerates differences between layers. The slab's free faces can set its gap. The melt's height is fixed by an assumed volume for each oxide, which the added thickness mostly repeats.", "note": "This is one small glass. Its step scatters from glass to glass by 0.6 to 1.2 V, depending on the layer, so only the mean of many is a prediction. A state's shares are as the DFT code divides it among the atoms, and another division would give other shares.", "zero_of_the_shifts": "The blank only adds HfO₂ to HfO₂, which should shift nothing, yet its vacuum step lies 0.26 ± 0.05 V from that of the stack with no layer, for an unknown cause. So the zero of these shifts is unsure by about that much, and those from the blank were mostly more negative than the measured ones.", "threshold_shift_of_all_cells_V": {"mean": -0.695, "standard_error": 0.081, "cells": 128, "mean_from_the_stack_with_no_layer": -0.43}, "r2SCAN": {"vacuum_step_hafnia_less_silica_eV": -0.493, "slab_gap_eV": 4.06, "highest_filled_state_shares": {"Si": 0.05, "O": 0.94, "Hf": 0.0, "Ba": 0.01, "Al": 0.0}, "lowest_empty_state_shares": {"Si": 0.3, "O": 0.6, "Hf": 0.06, "Ba": 0.04, "Al": 0.01}, "threshold_shift_V": -0.128, "largest_force_left_eV_per_angstrom": 0.084, "dopants": {"Al": {"effective_coordination_number": 4.2, "oxygen_bond_angstrom": 1.773, "share_of_its_oxygens_on_Si": 0.5, "share_of_its_oxygens_on_Hf": 0.5}, "Ba": {"effective_coordination_number": 6.26, "oxygen_bond_angstrom": 2.721, "share_of_its_oxygens_on_Si": 0.81, "share_of_its_oxygens_on_Hf": 0.38}}, "Si_O_Si_bridges": 39, "oxygens_on_one_Si": 17, "O_O_bonds": 0}, "structure_from_the_learned_potentials": {"cell_angstrom": [10.5, 10.5, 29.0], "elements": "Si O O Si Si O O O O Si O O O Si O Si O Si O O O O Si O Si Si Si Si O O Si O O O Si Si Si Si O O O O Si O O O Si O O O O O O O O Si O O O O O O O O O Si O Si O Si O Si O O O Hf O O Hf O Hf Hf Hf O O Hf Hf O Hf O O O Hf O Hf O O O O O Hf Hf O O Hf O Hf O O O O O O Hf Hf O O Hf O O O O O Hf O Hf O O O Hf O Hf O O O Hf Hf O O Hf O O O O O O Ba O Al O Al Al O O O O Ba O Al Ba Ba O", "tags": "011110101110101011011100011100110011010010000101001111111101111000100001212211212121211222211211112122212211112111122122121122222212211212112121111111111111111111", "positions_angstrom": [[6.169, 8.598, 8.434], [8.484, 9.376, 11.871], [9.763, 3.175, 9.708], [8.913, 0.448, 11.484], [8.311, 4.884, 16.164], [3.147, 6.063, 6.674], [1.864, 8.578, 13.777], [7.966, 6.501, 5.931], [5.444, 8.105, 9.769], [7.656, 8.362, 12.874], [0.757, 3.136, 11.921], [3.481, 0.656, 8.094], [6.492, 4.465, 13.176], [1.668, 5.991, 7.365], [6.211, 7.903, 12.253], [1.436, 3.488, 6.065], [0.515, 7.328, 15.582], [2.557, 8.465, 12.352], [7.749, 8.847, 8.625], [3.138, 6.951, 15.329], [4.974, 1.356, 10.125], [1.903, 7.493, 11.311], [9.06, 3.06, 6.411], [9.16, 4.525, 7.055], [2.323, 1.757, 8.282], [10.245, 4.04, 11.041], [5.084, 3.759, 13.497], [0.924, 6.883, 10.148], [2.502, 4.258, 5.052], [5.231, 5.897, 5.274], [8.708, 7.75, 9.409], [8.941, 4.476, 11.855], [0.892, 1.212, 8.803], [1.892, 6.64, 8.844], [6.112, 7.052, 10.846], [1.187, 1.616, 12.37], [6.396, 6.218, 6.418], [1.902, 8.042, 15.355], [6.425, 4.864, 7.356], [9.197, 1.808, 7.444], [8.318, 6.942, 13.318], [5.918, 7.503, 7.274], [6.14, 3.351, 6.778], [2.119, 2.193, 6.729], [5.834, 2.175, 7.848], [2.95, 2.778, 9.469], [3.899, 4.96, 5.702], [3.805, 9.326, 12.195], [10.445, 3.09, 5.471], [4.702, 3.563, 6.03], [2.242, 9.309, 16.308], [1.624, 1.533, 13.896], [0.477, 5.406, 10.585], [2.584, 1.27, 11.536], [5.492, 5.623, 10.839], [3.71, 2.186, 10.833], [4.418, 3.098, 12.046], [9.064, 0.622, 9.813], [7.493, 2.953, 5.896], [2.158, 4.598, 16.336], [7.736, 6.944, 10.408], [10.213, 7.986, 10.064], [7.296, 9.2, 14.232], [9.209, 6.753, 8.262], [0.376, 6.528, 6.444], [5.028, 0.92, 8.513], [7.931, 1.563, 11.98], [9.854, 1.72, 8.927], [5.696, 10.062, 8.013], [9.309, 6.097, 6.814], [1.32, 4.409, 7.425], [3.428, 5.365, 15.727], [7.359, 10.069, 22.13], [0.231, 5.379, 18.652], [2.105, 2.334, 23.896], [5.609, 3.705, 22.42], [8.432, 6.499, 16.359], [2.257, 0.812, 20.004], [3.861, 6.289, 23.523], [10.346, 8.027, 18.165], [2.109, 3.704, 22.423], [5.688, 9.956, 18.596], [9.108, 8.955, 22.423], [5.665, 3.45, 20.283], [5.611, 5.143, 23.946], [7.406, 1.951, 19.836], [0.361, 7.047, 19.829], [7.357, 7.543, 21.939], [0.361, 6.29, 23.523], [0.356, 7.542, 21.938], [9.108, 7.585, 23.896], [4.073, 8.549, 18.214], [2.342, 9.891, 18.385], [5.61, 10.394, 23.946], [1.99, 4.384, 18.427], [3.854, 3.432, 18.366], [5.375, 6.14, 19.701], [9.02, 3.39, 20.119], [2.106, 7.584, 23.898], [6.565, 2.698, 18.06], [2.108, 8.954, 22.424], [7.36, 6.29, 23.522], [3.853, 7.542, 21.94], [7.143, 8.369, 18.285], [0.359, 1.041, 23.521], [0.359, 10.068, 22.132], [0.502, 1.812, 19.825], [5.612, 8.692, 20.323], [3.951, 0.613, 18.171], [0.857, 2.779, 18.142], [0.355, 2.292, 21.936], [2.365, 6.136, 19.543], [0.449, 0.174, 18.321], [5.64, 4.525, 18.394], [7.304, 7.132, 19.859], [9.109, 10.393, 23.946], [3.852, 2.292, 21.937], [3.924, 2.036, 19.824], [0.36, 4.819, 22.133], [2.109, 10.392, 23.947], [2.093, 3.388, 20.313], [5.606, 2.335, 23.892], [2.05, 8.648, 20.081], [3.868, 7.419, 19.861], [2.112, 5.142, 23.948], [3.859, 1.041, 23.521], [9.106, 2.335, 23.892], [3.859, 4.818, 22.133], [5.606, 7.585, 23.894], [9.109, 3.706, 22.42], [7.441, 5.435, 18.644], [7.36, 1.042, 23.519], [3.858, 10.068, 22.133], [9.204, 0.865, 20.077], [4.508, 5.546, 16.944], [5.608, 8.956, 22.422], [6.588, 2.239, 16.095], [7.354, 2.294, 21.936], [5.625, 0.856, 20.094], [9.143, 9.785, 18.662], [9.11, 5.144, 23.946], [9.049, 8.642, 20.306], [7.36, 4.821, 22.13], [6.076, 0.123, 16.267], [0.002, 0.579, 11.995], [9.089, 6.141, 20.252], [6.031, 7.418, 15.935], [9.071, 4.002, 17.268], [9.664, 7.726, 16.543], [4.053, 4.741, 14.329], [8.152, 5.185, 13.245], [7.738, 10.237, 15.557], [6.726, 4.403, 16.178], [7.492, 0.418, 18.415], [8.218, 1.435, 15.452], [8.892, 4.51, 14.696], [3.818, 0.317, 14.331], [5.3, 2.488, 14.529], [9.091, 4.752, 18.965], [0.155, 2.605, 15.66], [6.884, 3.497, 10.539], [8.925, 9.346, 16.484]]}, "structure_after_r2SCAN": {"cell_angstrom": [10.5, 10.5, 29.0], "elements": "Si O O Si Si O O O O Si O O O Si O Si O Si O O O O Si O Si Si Si Si O O Si O O O Si Si Si Si O O O O Si O O O Si O O O O O O O O Si O O O O O O O O O Si O Si O Si O Si O O O Hf O O Hf O Hf Hf Hf O O Hf Hf O Hf O O O Hf O Hf O O O O O Hf Hf O O Hf O Hf O O O O O O Hf Hf O O Hf O O O O O Hf O Hf O O O Hf O Hf O O O Hf Hf O O Hf O O O O O O Ba O Al O Al Al O O O O Ba O Al Ba Ba O", "tags": "011110101110101011011100011100110011010010000101001111111101111000100001212211212121211222211211112122212211112111122122121122222212211212112121111111111111111111", "positions_angstrom": [[6.169, 8.598, 8.434], [8.393, 9.335, 11.748], [9.764, 3.179, 9.676], [8.87, 0.41, 11.437], [8.18, 4.827, 16.023], [3.147, 6.063, 6.674], [1.802, 8.637, 13.654], [7.966, 6.501, 5.931], [5.406, 8.099, 9.739], [7.57, 8.323, 12.764], [0.668, 3.089, 11.936], [3.481, 0.656, 8.094], [6.413, 4.474, 13.057], [1.668, 5.991, 7.365], [6.131, 7.799, 12.183], [1.436, 3.488, 6.065], [0.37, 7.285, 15.339], [2.56, 8.506, 12.268], [7.749, 8.847, 8.625], [2.995, 6.919, 15.16], [4.95, 1.351, 10.114], [1.942, 7.482, 11.262], [9.06, 3.06, 6.411], [9.16, 4.525, 7.055], [2.323, 1.757, 8.282], [10.222, 4.03, 11.02], [5.009, 3.759, 13.394], [0.926, 6.858, 10.149], [2.502, 4.258, 5.052], [5.231, 5.897, 5.274], [8.692, 7.735, 9.414], [8.884, 4.487, 11.757], [0.892, 1.212, 8.803], [1.892, 6.64, 8.844], [6.051, 6.985, 10.759], [1.146, 1.558, 12.31], [6.396, 6.218, 6.418], [1.761, 8.01, 15.191], [6.425, 4.864, 7.356], [9.197, 1.808, 7.444], [8.265, 6.929, 13.227], [5.918, 7.503, 7.274], [6.14, 3.351, 6.778], [2.119, 2.193, 6.729], [5.834, 2.175, 7.848], [2.951, 2.807, 9.421], [3.899, 4.96, 5.702], [3.814, 9.363, 12.145], [10.445, 3.09, 5.471], [4.702, 3.563, 6.03], [2.078, 9.248, 16.176], [1.602, 1.444, 13.824], [0.514, 5.372, 10.596], [2.514, 1.258, 11.427], [5.438, 5.558, 10.676], [3.667, 2.182, 10.787], [4.342, 3.12, 11.961], [9.036, 0.622, 9.778], [7.493, 2.953, 5.896], [2.029, 4.549, 16.145], [7.683, 6.901, 10.35], [10.19, 7.936, 10.095], [7.178, 9.176, 14.09], [9.209, 6.753, 8.262], [0.376, 6.528, 6.444], [5.028, 0.92, 8.513], [7.913, 1.53, 11.967], [9.854, 1.72, 8.927], [5.696, 10.062, 8.013], [9.309, 6.097, 6.814], [1.32, 4.409, 7.425], [3.296, 5.341, 15.571], [7.223, 9.939, 21.927], [0.093, 5.273, 18.447], [1.969, 2.203, 23.692], [5.473, 3.575, 22.217], [8.314, 6.433, 16.214], [2.13, 0.708, 19.823], [3.725, 6.158, 23.32], [10.24, 7.934, 17.969], [1.973, 3.573, 22.22], [5.554, 9.857, 18.416], [8.972, 8.825, 22.22], [5.517, 3.337, 20.085], [5.476, 5.013, 23.743], [7.279, 1.837, 19.648], [0.234, 6.931, 19.63], [7.221, 7.413, 21.736], [0.225, 6.16, 23.32], [0.22, 7.412, 21.735], [8.973, 7.454, 23.693], [3.934, 8.459, 18.026], [2.207, 9.798, 18.238], [5.474, 10.263, 23.743], [1.856, 4.282, 18.238], [3.726, 3.338, 18.158], [5.24, 6.033, 19.52], [8.894, 3.275, 19.924], [1.97, 7.453, 23.695], [6.457, 2.62, 17.886], [1.972, 8.824, 22.221], [7.224, 6.16, 23.319], [3.718, 7.412, 21.736], [6.984, 8.256, 18.068], [0.223, 0.91, 23.318], [0.223, 9.938, 21.929], [0.367, 1.71, 19.62], [5.479, 8.581, 20.121], [3.817, 0.524, 17.971], [0.721, 2.684, 17.931], [0.219, 2.162, 21.733], [2.234, 6.029, 19.34], [0.32, 0.083, 18.152], [5.497, 4.443, 18.222], [7.177, 7.031, 19.657], [8.973, 10.263, 23.743], [3.716, 2.162, 21.734], [3.796, 1.933, 19.62], [0.224, 4.689, 21.93], [1.974, 10.262, 23.744], [1.959, 3.276, 20.103], [5.47, 2.205, 23.689], [1.921, 8.532, 19.904], [3.736, 7.31, 19.662], [1.976, 5.012, 23.745], [3.723, 0.911, 23.318], [8.97, 2.205, 23.689], [3.723, 4.688, 21.93], [5.47, 7.454, 23.691], [8.973, 3.576, 22.217], [7.309, 5.33, 18.467], [7.224, 0.911, 23.316], [3.722, 9.938, 21.93], [9.073, 0.752, 19.894], [4.369, 5.512, 16.789], [5.472, 8.826, 22.219], [6.535, 2.2, 15.931], [7.218, 2.164, 21.733], [5.492, 0.75, 19.903], [9.023, 9.693, 18.479], [8.974, 5.013, 23.743], [8.904, 8.524, 20.097], [7.224, 4.69, 21.927], [5.98, 0.104, 16.088], [-0.036, 0.509, 11.938], [8.966, 6.03, 20.057], [5.917, 7.342, 15.732], [8.915, 3.896, 17.099], [9.55, 7.656, 16.354], [3.961, 4.743, 14.184], [8.075, 5.182, 13.137], [7.641, 10.196, 15.411], [6.596, 4.361, 16.003], [7.362, 0.308, 18.234], [8.161, 1.375, 15.311], [8.791, 4.464, 14.563], [3.768, 0.256, 14.373], [5.219, 2.47, 14.393], [8.956, 4.65, 18.789], [0.047, 2.608, 15.446], [6.855, 3.433, 10.483], [8.812, 9.271, 16.312]]}, "run_times": ["melt and quench of 2 cells with the learned potential PET-MAD, 64 runs (162 atoms): 2,515 to 5,271 s each on 4 vCPUs (AMD EPYC, Intel Xeon).", "r²SCAN relaxation, 128 runs (162 atoms): 84 to 915 s each on 16 vCPUs (AMD EPYC, Intel Xeon).", "HSE06 single point, 4 runs (162 atoms): 379 to 1,149 s each on 16 vCPUs (AMD EPYC, Intel Xeon)."]}